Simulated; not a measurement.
{"formula": "La2CuZnSi2", "space_group": "P-6m2", "property": "relaxed structure and formation energy", "method": {"name": "r²SCAN", "program": "dft", "known_error": "On alloys and other crystals with few anions or none in our tests, it missed measured formation enthalpies by 0.05 eV per atom and volumes by 1.5% on average. Its competing phases and elements may have used any of our builds. Put on one zero, their energies agreed within 0.13 meV per atom in nine of ten, but about one magnetic run in fifty ended in another state."}, "notes": ["A learned potential took the relaxation's first steps, and DFT finished it. No distortion of lower symmetry was looked for, except any that an order of spins or orbitals brings, so the crystal may be unstable against one.", "The hull is built from a list of measured and predicted phases of these elements, in the same method. Most of those were relaxed by a learned potential and then loosely by DFT, which in a few left the potential's cell as it was.", "In our tests the cohesive energies of 22 transition metals missed by 0.4 eV per atom on average, and a compound carries its elements' errors in proportion.", "The states at the Fermi level are averaged over about 0.1 eV.", "A label such as Si1 counts that element's sites, in the structure's order.", "The formation energy is relative to double hcp La, fcc Cu, hcp Zn and diamond Si.", "Our list of phases has no other structure of this formula, so none was compared."], "caution": "Some of these results are doubtful; see the notes after them.", "values": {"formation_energy_eV_per_atom": -0.69, "energy_above_hull_meV_per_atom": 6, "cohesive_energy_eV_per_atom": 4.45, "band_gap_eV": 0.0, "states_at_fermi_level_per_eV_per_atom": 0.73, "unenhanced_sommerfeld_coefficient_mJ_per_K2_per_mol_of_atoms": 1.72, "density_g_per_cm3": 5.8, "volume_Å3_per_atom": 22.08, "magnetic_order": "ferromagnetic", "kind_of_order_is_decided_in_this_method": false, "net_moment_μB_per_formula_unit": 0.48, "dimensions_of_bonding": 3, "is_polar": false, "nearest_neighbours_Å": {"Cu–Si": 2.42, "Zn–Si": 2.42, "La–Cu": 3.2}, "neighbours": {"La": "3 Cu at 3.20 Å, 6 Si (3 at 3.20 and 3 at 3.31 Å) and 3 Zn at 3.31 Å", "Cu": "3 Si at 2.42 Å and 6 La at 3.20 Å", "Zn": "3 Si at 2.42 Å and 6 La at 3.31 Å", "Si1": "3 Zn at 2.42 Å and 6 La at 3.31 Å", "Si2": "3 Cu at 2.42 Å and 6 La at 3.20 Å"}, "lowest_mixture_of_other_formulas": [{"formula": "LaCuSi", "space_group": "P6_3/mmc", "share_of_atoms": 0.5, "formation_energy_eV_per_atom": -0.669, "structure_is_from": "the Materials Project"}, {"formula": "LaZnSi", "space_group": "P6_3/mmc", "share_of_atoms": 0.5, "formation_energy_eV_per_atom": -0.723, "structure_is_by_analogy": true}], "energy_above_that_mixture_meV_per_atom": 6}, "structure": {"cell": {"a": 4.198, "c": 8.681}, "sites": [["La", "2g", 0, 0, 0.2401], ["Cu", "1c", "1/3", "2/3", 0], ["Zn", "1f", "2/3", "1/3", 0.5], ["Si", "1d", "1/3", "2/3", 0.5], ["Si", "1e", "2/3", "1/3", 0]], "relaxed_in": "r²SCAN", "before_relaxation": {"source": "a calculated one from the Open Quantum Materials Database", "space_group": "P-6m2", "cell": {"a": 4.227, "c": 8.5}, "sites": [["La", "2g", 0, 0, 0.2396], ["Cu", "1c", "1/3", "2/3", 0], ["Zn", "1f", "2/3", "1/3", 0.5], ["Si", "1d", "1/3", "2/3", 0.5], ["Si", "1e", "2/3", "1/3", 0]]}}, "notes_on_the_results": {"notes": ["The relaxed crystal is itself among the listed phases, one from OQMD.", "The magnetic order is undecided, since the lowest states are too close to rank with confidence. DFT often gives a metal weak moments that the real one lacks, so this one's may not be real."]}, "run_times": {"relaxation_and_ground_state": ["The learned potential PET-MAD, first guess at the structure, which DFT may not use (6 atoms): 10 s on 4 vCPUs (AMD EPYC).", "r²SCAN single point, 10 runs: from 8 s (6 atoms, 324 k-points, light settings) to 57 s (12 atoms, 162 k-points, spin-polarised, light settings) on 4 vCPUs (AMD EPYC), summing to 3.7 min.", "r²SCAN single point, 2 runs (12 atoms, 200 k-points, spin-polarised, light settings): 16 to 91 s each on 16 vCPUs.", "r²SCAN relaxation, 3 runs (6 atoms): from 10 s (864 k-points, 5 steps) to 22 s (864 k-points, spin-polarised, 4 steps) on 16 vCPUs (AMD EPYC), summing to 50 s.", "r²SCAN single point with band energies (6 atoms, 864 k-points, bands at 158 k-points, spin-polarised): 17 s on 16 vCPUs (AMD EPYC).", "Together these used 62 vCPU-minutes."]}}